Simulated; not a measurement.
{"formula": "EuAgMo2O8", "space_group": "I-4", "property": "effective masses", "method": {"name": "r²SCAN without spin–orbit coupling or phonons, as the bare bands' conductivity masses, averaged over each edge's carriers at 300 K", "program": "The DFT code and BoltzTraP2 26.3.1"}, "notes": ["A carrier's mass is the harmonic mean over directions.", "The distance to the next band is the least at one k-point, among the states within 0.1 eV of the edge.", "A density-of-states mass is that of one band with both spins which would hold as many carriers.", "Spin–orbit coupling on its heavy atoms can change the masses markedly.", "The moments are held in their order, which a real crystal may have lost at 300 K. Another order, even of nearly the same energy, can halve or double a heavy mass.", "Values are capped at 50 mₑ. A heavier mass is only rough, and the interpolation's noise can make it far too light.", "Coordinates of k are in the reciprocal axes of the conventional cell.", "The remaining notes are on the crystal's structure and ground state.", "r²SCAN puts Eu's filled 4f levels too high, which narrows the gap of a compound of divalent Eu or closes it, and its volume can be 5% too small. It also binds trivalent Eu too weakly, by about 0.6 eV for each Eu atom beyond its usual error, in our test against measurement.", "Beside the open 4f shell of trivalent Ce, Eu or Yb, the gap in r²SCAN usually opens at the 4f levels, and was 4 to 8 times too narrow in our tests on five oxides.", "r²SCAN can choose the wrong magnetic order, or give one to a crystal that really has none."], "caution": "Some of these results are doubtful; see the notes after them.", "values": {"electron_mass_mₑ": 30, "electron_masses_by_direction_mₑ": {"in the ab plane": 24, "along c": "over 50"}, "electron_density_of_states_mass_mₑ": 11, "effective_density_of_conduction_states_at_300_K_per_cm3": 8.8e+20, "conduction_bottom_at": "Γ", "distance_to_the_next_conduction_band_of_its_spin_eV": 2.56, "distance_to_the_conduction_bottom_of_the_other_spin_eV": 2.62, "hole_mass_mₑ": 11, "hole_masses_by_direction_mₑ": {"in the ab plane": 8.4, "along c": 26}, "hole_density_of_states_mass_mₑ": 12, "effective_density_of_valence_states_at_300_K_per_cm3": 1.1e+21, "valence_top_at": "near k = (0.1, 0, 0.96)", "distance_to_the_next_valence_band_of_its_spin_eV": 0.0, "distance_to_the_valence_top_of_the_other_spin_eV": 0.06}, "structure": {"cell": {"a": 5.272, "c": 11.392}, "sites": [["Ag", "2a", 0, 0, 0], ["Eu", "2c", 0, 0.5, 0.25], ["Mo", "2b", 0, 0, 0.5], ["Mo", "2d", 0, 0.5, 0.75], ["O", "8g", 0.1449, 0.238, 0.4118], ["O", "8g", 0.1573, 0.7394, 0.8326]], "relaxed_in": "r²SCAN", "starting_structure": "a guess, made by putting other elements into another crystal's structure, and relaxing or resizing it with learned potentials"}, "ground_state": {"method": "r²SCAN", "program": "dft", "energy_above_hull_meV_per_atom": 0, "magnetic_order": "ferromagnetic"}, "notes_on_the_results": {"notes": ["Electrons, whose edge lies at Γ: 24.0 mₑ in the ab plane and 60 along c, with a harmonic mean of 29.9. Their density-of-states mass, that of one band with both spins which would hold as many carriers as all their valleys do, is 10.8 mₑ. At the edge's own wavevector, the next band of its spin lies 2.57 eV higher. Among the states within 0.1 eV of the edge, that vertical distance falls to about 2.56 eV. The other spin's edge lies about 2.62 eV higher.", "HSE06 puts the conduction bottom near k = (0.1, 0, 0.96), so the electrons' masses may differ from these.", "The gap of these bands, 0.11 eV, is well under HSE06's, 1.96, so their edges may be other states than the real ones, or have other shapes.", "The remaining notes are on the crystal's structure and ground state.", "Its Eu has a moment of about 6 μB, which marks it as trivalent, or nearly so. The real trivalent ion has no moment in its ground state, since its orbital moment, which is left out here, cancels its spin. r²SCAN also puts its one empty majority-spin 4f level at or just above the Fermi level, which closes any real gap or makes it far too narrow."], "on_the_method": {"known_error": "We have no test on magnets or on bands as narrow as its electrons' and holes', whose masses depend strongly on the functional, and whose real carriers often hop as small polarons."}}, "run_times": {"this_property": ["r²SCAN single point with band energies, 6 runs (12 atoms, 8×8×8 k-mesh, spin-polarised): from 17 s (bands at 19 k-points) to 72 s (bands at 320 k-points) on 16 vCPUs (Intel Xeon), summing to 4.2 min.", "BoltzTraP2, band interpolation and Boltzmann transport (12 atoms, 9 bands, 340 irreducible k-points): 14 s on 4 vCPUs (Intel Xeon).", "Together these used 68 vCPU-minutes."]}}